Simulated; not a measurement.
{"formula": "La8IrAg2", "space_group": "C2/m", "property": "Mössbauer parameters", "of": {"nucleus": "193Ir"}, "method": {"name": "r²SCAN", "program": "dft", "known_error": "These runs use the DFT code's usual PAW data, as the ground state did."}, "notes": ["The hyperfine field rests on the calculated magnetic order, leaves out its orbital and dipolar parts, which can be as large, and isn't given as a value. It has hardly been tested at this nucleus, and may be several times off.", "Spin–orbit coupling is left out, which can move the gradients at and beside Ir. In our tests it moved some heavy elements' by next to nothing, and Bi's in Bi₂Se₃ by over half.", "The gradients are those of the magnetic state, whose order, uneven filling of the orbitals or slight distortion can give a site a gradient or an asymmetry that the structure's symmetry forbids."], "caution": "The crystal's structure or ground state is in some doubt; see the notes after the results.", "structure": {"cell": {"a": 18.709, "b": 4.985, "c": 7.512, "beta": 92.65}, "sites": [["La", "4i", 0.0921, 0, 0.4689], ["La", "4i", 0.1469, 0, 0.9946], ["La", "4i", 0.2867, 0, 0.6679], ["La", "4i", 0.4883, 0, 0.2261], ["Ir", "2a", 0, 0, 0], ["Ag", "4i", 0.3153, 0, 0.2582]], "relaxed_in": "r²SCAN", "starting_structure": "a calculated one from the Alexandria database"}, "values": {"sites": {"Ir": {"isomer_shift_mm_per_s": 3.0, "quadrupole_splitting_mm_per_s": 6.25, "Vzz_1e21_V_per_m2": 39.0, "asymmetry": 0.49, "Vzz_axis": "towards a neighbouring La", "contact_hyperfine_field_T": null}}}, "ground_state": {"method": "r²SCAN", "program": "dft", "energy_above_hull_meV_per_atom": null, "magnetic_order": "ferromagnetic", "kind_of_order_is_decided_in_this_method": false}, "notes_on_the_results": {"notes": ["The parameters are for atoms at rest. Velocities are for the γ ray of 73 keV. The splitting has the sign of eQVzz, for the ground level's tabulated quadrupole moment Q of +751 mb (Stone, IAEA, INDC(NDS)-0833, 2021).", "At Ir the calculation gives a contact hyperfine field of +1.1 T, counted as positive along the crystal's net spin moment.", "By Löwdin's projections in the DFT code, Ir's d orbitals hold 8.02 electrons, and dxy + dx²−y² − (dxz + dyz)/2 − dz² is +0.10, with z along the axis of Vzz. These counts move charge from anions to cations, so they compare only between sites with like neighbours, and to about 0.03 electron. A positive imbalance makes Vzz more positive, but uneven p orbitals, which aren't counted, often outweigh it.", "The isomer shift is against Ir metal, from the density at the nucleus by a straight line that is fitted to the measured shifts of 7 sites. So few sites make the known error itself unsure, and five of them are complex ions, which we calculated in salts of our own choice.", "The remaining notes are on the crystal's structure and ground state.", "The magnetic order is undecided, since the lowest states are too close to rank with confidence. DFT often gives a metal weak moments that the real one lacks, so this one's may not be real.", "We don't give the energy above the hull, which is in doubt."]}, "run_times": {"this_property": ["r²SCAN single point with electric field gradients (11 atoms, 560 k-points, spin-polarised): 9.5 min on 16 vCPUs (Intel Xeon).", "r²SCAN single point with electric field gradients on a coarser k-mesh as a check (11 atoms, 288 k-points, spin-polarised): 3.0 min on 16 vCPUs (Intel Xeon).", "r²SCAN single point (11 atoms, 288 k-points, spin-polarised): 2.4 min on 16 vCPUs (AMD EPYC).", "Together these used 4.0 vCPU-hours."]}}